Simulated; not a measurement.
{"formula": "MnFeF5·2H2O", "space_group": "Imma", "property": "band gap", "method": {"name": "HSE06, without phonons or spin–orbit coupling", "program": "dft", "known_error": "In our tests on 44 magnetic insulators of 3d metals, HSE06 missed the measured gap, mostly an edge of absorption, by 0.7 eV on average, and was usually too wide."}, "notes": ["Excitations within a partly filled d shell can absorb light far below this gap.", "Coordinates of k are in the reciprocal axes of the conventional cell.", "The remaining notes are on the crystal's structure and ground state.", "r²SCAN+U can choose the wrong magnetic order, or give one to a crystal that really has none."], "caution": "The crystal's structure or ground state is in some doubt; see the notes after the results.", "values": {"band_gap_eV": 2.58, "gap_type": "direct", "valence_top_at": "zone-boundary point k = (0, 1, 0)", "conduction_bottom_at": "zone-boundary point k = (0, 1, 0)", "least_direct_gap_eV": 2.58, "sizes_of_the_largest_moments_within_atomic_spheres_μB": {"Mn": 4.26, "Fe": 4.12, "F": 0.14}}, "measured": ["Measured on MnFeF5(H2O)2 (phase not stated): ordered moment 4.93 μB (for Mn, 1.5 K, Mn2+, neutron powder diffraction).", "Measured on MnFeF5(H2O)2 (phase not stated): ordered moment 3.43 μB (for Fe, 1.5 K, Fe3+, neutron powder diffraction)."], "structure": {"cell": {"a": 7.58, "b": 10.953, "c": 6.614}, "sites": [["Mn", "4a", 0, 0, 0], ["Fe", "4c", 0.25, 0.25, 0.25], ["O", "8h", 0, 0.0678, 0.6948], ["H", "16j", 0.1024, 0.0897, 0.6142], ["F", "4e", 0, 0.25, 0.3269], ["F", "16j", 0.2085, 0.1243, 0.0504]], "relaxed_in": "r²SCAN+U (U = 1.7 eV on Mn and 2.5 eV on Fe)", "starting_structure": "a measured one from the Crystallography Open Database"}, "ground_state": {"method": "r²SCAN+U", "program": "dft", "energy_above_hull_meV_per_atom": 0, "band_gap_eV": 1.59, "magnetic_order": "ferrimagnetic"}, "notes_on_the_results": {"notes": ["Both edges belong to the spin of the positive moments.", "The remaining notes are on the crystal's structure and ground state.", "A non-collinear magnetic order, of which none was calculated, is likely to be lower."]}, "run_times": {"this_property": ["HSE06 single point with band energies (26 atoms, 32 k-points, bands at 1 k-point, spin-polarised): 72 s on 16 vCPUs (AMD EPYC)."]}}